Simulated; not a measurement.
{"formula": "Si2ON2", "space_group": "Cmc2_1", "property": "point defect", "of": {"defect": "interstitial Si"}, "method": {"name": "r²SCAN supercell at one k-point, searched from several starting structures in PBEsol, relaxed in VASP, given its energies by single points in our DFT code, corrected for its size, and set against HSE06's band edges, with VASP's changes of energy in a larger supercell of 160 atoms", "program": "VASP 6.6.1 for the supercells' structures, with our DFT code for their energies, our DFT code for the band edges and the permittivity, and pydefect 0.10.1 for the correction", "known_error": "This sort of defect wasn't checked systematically, but donors' levels deeper than 0.1 eV were 0.4 eV from measured ones on average, and anion vacancies' 0.6 eV; formation energies were 0.5 eV off for Schottky and Frenkel pairs, nearly all in halides, and a like calculation of neutral oxygen vacancies was 0.8 eV off; those tests had no larger supercell. All those tests but the oxygen vacancies' had VASP's energies for the supercells, and not our DFT code's. The cells weren't relaxed again in our DFT code, which would usually change the energies only slightly. A capture's relaxation and emission peak are more sensitive to that."}, "notes": ["Charges from +4 to −4 were calculated, in a supercell of 80 atoms whose images lie 10.5 Å apart. There, at one mean-value k-point, away from Γ, VASP relaxed 55 defect structures with PBEsol, and then, with r²SCAN, the best at each charge that the defect held. A relaxation stops, often at its first step in the second functional, once it is predicted to gain under 4 meV more in the first or 8 meV in the second, and that gain is counted. One that runs out of steps may have up to 50 meV left. The size correction (after Kumagai and Oba) uses a static permittivity of 5.3 to 6.4 by axis.", "The remaining notes are on the crystal's structure and ground state.", "The gap in r²SCAN is typically 20 to 30% too narrow, by our tests."], "structure": {"cell": {"a": 8.885, "b": 5.501, "c": 4.856}, "sites": [["Si", "8b", 0.1768, 0.1506, 0], ["O", "4a", 0, 0.2108, 0.0513], ["N", "8b", 0.2183, 0.1241, 0.6552]], "relaxed_in": "r²SCAN", "starting_structure": "a measured one from the Crystallography Open Database"}, "values": {"host_band_gap_eV": 6.61, "stable_charges": [3, 2, 1, 0, -1, -2], "transition_levels": [{"charges": "+3/+2", "above_valence_band_eV": 0.54, "below_conduction_band_eV": 6.07}, {"charges": "+2/+1", "above_valence_band_eV": 2.66, "below_conduction_band_eV": 3.95}, {"charges": "+1/0", "above_valence_band_eV": 3.89, "below_conduction_band_eV": 2.72}, {"charges": "0/-1", "above_valence_band_eV": 4.71, "below_conduction_band_eV": 1.9}, {"charges": "-1/-2", "above_valence_band_eV": 4.88, "below_conduction_band_eV": 1.72}], "formation_energy_with_fermi_level_at_valence_band_top_eV": {"+4": -0.77, "+3": -1.07, "+2": -0.53, "+1": 2.13, "0": 6.02, "-1": 10.73, "-2": 15.62, "-3": 22.55, "-4": 29.04}, "formation_energy_with_fermi_level_in_mid_gap_eV": 5.44, "growth_for_these_energies": {"favours_the_defect": "most", "chemical_potentials_from_elements_at_0_K_eV": {"Si": 0.0}, "in_equilibrium_with": ["elemental Si"]}, "opposite_growth": {"chemical_potentials_from_elements_at_0_K_eV": {"Si": -1.71}, "in_equilibrium_with": ["N₂ gas at 1000 K and 1 bar", "solid SiO₂ from the Materials Project"], "adds_to_formation_energy_eV": 1.71}, "unpaired_electrons": {"+3": 1, "+2": 0, "+1": 1, "0": 0, "-1": 1, "-2": 0}, "capture_of_a_carrier": {"charge_before": 0, "captures": "hole", "zero_phonon_line_eV": 3.89, "relaxation_energy_eV": 1.55, "mean_phonon_energy_meV": 58, "huang_rhys_factor": 26.8, "classical_barrier_to_nonradiative_capture_eV": 0.88, "emission_peak_if_radiative_eV": 2.34, "emission_width_at_300_K_eV": 0.79}}, "ground_state": {"method": "r²SCAN", "program": "our DFT code", "energy_above_hull_meV_per_atom": 0, "magnetic_order": "none"}, "notes_on_the_results": {"notes": ["Aligned by the mean electrostatic potential, HSE06's valence-band top lies 0.71 eV below r²SCAN's, and its conduction-band bottom 0.27 eV above r²SCAN's, whose gap is 5.63 eV with the supercell's settings. Unless it is said below, a deep level stays put while those edges move, so its depth changes by that edge's shift.", "The formation energies and levels are from single points in our DFT code with r²SCAN, at the same k-point, on the structures that VASP relaxed: the perfect cell's and the defect's at charges of +4, +3, +2, +1, 0, −1, −2, −3 and −4. The elements' energies are our DFT code's too, as the chemical potentials are. The structures, the spins, the orbitals that decide which states count, the changes in the larger supercell and the relaxation that follows a capture are VASP's. So are r²SCAN's own gap and band edges above, and the energy by which the perfect crystal traps a carrier, which therefore compares only roughly with the energies here.", "With r²SCAN, VASP also relaxed the states that are stable or nearly so in a larger supercell, of 160 atoms whose images lie 13.2 Å apart, and corrected them likewise. That changed their energies by −0.06 eV at +3, −0.03 eV at +2, +0.04 eV at +1, +0.07 eV at 0, +0.01 eV at −1, +0.06 eV at −2 and +0.21 eV at −4. The results include those changes, while the structures, the relaxation that follows a capture and any other state's energy are the first cell's. Counting from the valence-band top, the first cell alone gave (+3/+2) at 0.51 eV; (+2/+1) at 2.59 eV; (+1/0) at 3.86 eV; (0/−1) at 4.77 eV; (−1/−2) at 4.83 eV.", "At a charge of +2, it has 1 O at 1.94 Å and 2 N at 2.22 Å. At a charge of +1, with one unpaired electron and 67% of the atoms' spin on one Si, it has 1 O at 1.96 Å and 1 N at 2.24 Å. At a charge of +3, with one unpaired electron and 55% of the atoms' spin on one Si, it has 2 O at 1.79 to 1.82 Å and 2 N at 1.97 Å. At a charge of 0, it has 2 N at 2.21 Å, 2 Si at 2.38 to 2.61 Å and 1 O at 2.46 Å. At a charge of −1, with one unpaired electron and 52% of the atoms' spin on one Si, it has 2 O at 2.12 to 2.40 Å and 2 Si at 2.33 Å.", "At a charge of −4 it or the atoms near it can rearrange, but the best such structure that was found misses being stable by 0.21 eV where it comes nearest: it has 3 Si at 2.32 to 2.40 Å, 1 O at 2.66 Å and 1 N at 2.80 Å, and 2 O atoms have moved 0.7 to 0.9 Å away from it.", "At a charge of 0 the defect can capture a hole from the valence-band top, which frees 3.89 eV. The atoms then move, by 4.1 amu^½ Å in mass-weighted distance, and give 1.55 eV to phonons, so the emission peaks at 2.34 eV. Of that relaxation, 0.33 eV is the correction for the cell's size, mostly for the ions' polarisation beyond it. The motion and its forces are only those within the cell. By the forces that set off that motion, the phonons' mean energy is 58 meV, and so the Huang–Rhys factor is 27. That makes the band 0.71 eV wide at half its height in the cold, and 0.79 eV at 300 K. The two states' parabolas cross 0.88 eV up, which is the classical barrier to capture without light. Any error in HSE06's gap passes into these energies. Stiff modes rule the phonons' mean energy, so the Huang–Rhys factor is a lower bound. The hole is taken from its band's edge, though by this method it first traps itself in this crystal, by 0.26 eV, which would lower the zero-phonon line by as much. In our tests in GaN, this method's emission peaks were 0.15 to 0.9 eV too low.", "N₂ and O₂ are taken as no richer than at 1000 K and 1 bar, and all else is at 0 K. With the Fermi level less than 0.36 eV above the valence-band top its energy is below zero, so it would form until it had pushed the Fermi level back.", "At a charge of +4, where it isn't stable, the last carriers may be the band's own, which only so small a cell holds near the defect. The size correction reaches 5.9 eV in the first supercell, so the energy at a charge of +4, +3, +2, −3 and −4 is less sure. The level (+3/+2) lies inside r²SCAN's own valence band, and would leave the gap if it moved with that edge to HSE06's. The charge −1 is stable by only 0.09 eV, which is within this method's error, so it may not be stable at all. Its structure at a charge of −2 isn't described here, and may differ by bonds that are broken or made. Each charge's spin was chosen in PBEsol, at a k-point that splits degenerate levels, so a higher one may be the true one. Only its likeliest places were calculated, so a lower one may have been missed. Only the nearest neighbours are listed, so longer bonds may be left out. HSE06 often makes so wide a gap too narrow, by a few tenths of an eV or, in the widest, by over 2 eV, so levels may lie further from one edge or both than is given, and one just inside the true gap may be missed. The edges' error also passes into the formation energies of charged states, and of those with a shallow or localised carrier."]}, "run_times": {"this_property": ["Our DFT code, r²SCAN single point, 11 runs: from 4 s (10 atoms, 72 k-points) to 85 s (81 atoms, 1 k-point, spin-polarised, charged cell) on 4 vCPUs, summing to 9.3 min.", "Our DFT code, HSE06 single point with band energies (10 atoms, 60 k-points, bands at 2 k-points): 28 s on 16 vCPUs (AMD EPYC).", "Our DFT code, r²SCAN single point with band energies (10 atoms, 180 k-points, bands at 4 k-points): 5 s on 4 vCPUs (AMD EPYC).", "Our DFT code, r²SCAN DFPT Γ-point phonons, permittivity and Born charges with their ground state (10 atoms, 72 k-points, further k-points of its own for the field's response): 14 s on 16 vCPUs (AMD EPYC).", "pydefect, finite-size charge corrections, 63 runs: 2 to 3 s each on 4 vCPUs, summing to 2.2 min.", "Its runs, timed or not, include those on the perfect crystal, and any on an element, but not those behind its hull of competing phases."]}}